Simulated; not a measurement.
{"title": "Co-reactant's ligand exchange, on β-Si₃N₄(0001) with 6.0 NH₂ and 6.0 NH per nm²: first SiF₄ binds at N–H and loses F as HF; and in this step NH₃ replaces the grafted group's F with NH₂, releasing HF", "sort": "co-reactant's ligand exchange", "process": "Steps of this sort occur in a co-reactant's half-cycle of atomic layer deposition. These molecules and this surface are one of many combinations that were calculated for comparison, and need not be a working process.", "equation": "N–SiF₃* + NH₃ → N–SiF₂(NH₂)* + HF", "notation": "A star marks what is bound to the surface. The atoms before a grafted atom count the surface's hydrogens that its ligands have taken, and it may be bonded to more.", "surface": "β-Si₃N₄(0001) with 6.0 NH₂ and 6.0 NH per nm², carrying the product of N–H* + SiF₄ → N–SiF₃* + HF. Its Si atom is bonded to one NH of the face's own", "molecules": ["SiF₄, silicon tetrafluoride", "NH₃, ammonia", "HF, hydrogen fluoride"], "series": [{"series": "on several surfaces: first SiF₄ binds at X–H and loses F as HF; and in this step NH₃ replaces the grafted group's F with NH₂, releasing HF", "what_changes": "the surface", "here": "β-Si₃N₄(0001) with 6.0 NH₂ and 6.0 NH per nm²"}, {"series": "on β-Si₃N₄(0001) with 6.0 NH₂ and 6.0 NH per nm²: first SiL₄ binds at N–H and loses L as HL; and in this step NH₃ replaces the grafted group's L with NH₂, releasing HL", "what_changes": "the ligand L", "here": "F"}], "method": {"slab": "The slab was cut from the bulk crystal, with five atomic planes. Its lowest layers are held at the bulk's places, and their cut bonds are capped with H. Its top was annealed with the learned potential PET-MAD-S 1.6, and r²SCAN+rVV10 then chose among several forms. The cell has r²SCAN+rVV10's own lattice constants. The crystal's own narrow channels run straight through the slab, to its held back. For this record DFT relaxed all but the 60 held atoms of the slab's 162 (Si₄₆N₆₉H₄₄F₃), in a periodic cell of 13.16 by 13.16 Å at 120° (1.50 nm²) that is 25 Å high. Any DFT that went into making the slab beforehand, as for its lattice constants, was done in our DFT code, another plane-wave PAW code.", "dft": "Plane-wave PAW DFT in VASP 6.6.1, with a cutoff of 500 eV, the Γ point alone, Gaussian smearing of 0.01 eV and a dipole correction. Each gas is one molecule in a box, at the same cutoff. The PAW datasets are VASP's F_GW_new, H_GW, N_GW_new and Si, whose projectors are applied in real space on slabs. Structures were converged on r²SCAN+rVV10's own forces, to 0.03 eV/Å unless a doubt says otherwise, by our optimiser, in which a learned potential only chooses the next point. Each energy is then a single point from a fresh start, with its total moment held at a whole number. Where a closed shell on a slab had orbitals that polarise easily, or a narrow gap, a start with opposed moments was tried too, and a triplet if that won, if the gap was narrow or, in r²SCAN+rVV10, if one atom had filled and empty levels close together. A molecule with a small gap was tried at other total moments. Other methods began from r²SCAN+rVV10's moments, and on a slab kept an open shell's total. The lowest state is given, and that search can miss a lower one. The values in HSE06-D3(BJ), rev-vdW-DF2 and RPBE are such single points on r²SCAN+rVV10's structures, and not those methods' own minima or saddles. RPBE has no dispersion term, so can put a state that dispersion binds, as it does a large adsorbed molecule, far too high. Short launches in RPBE start each run, seed its spins, and print the charges of r²SCAN+rVV10's orbitals, which they then hold still. Their energies and forces, of which VASP can warn, aren't used.", "search": "Paths were searched with the potential PET-MAD (PET-MAD-S 1.6, learned from r²SCAN without spin), with D3(BJ) added. From 12 choices of reacting atoms it relaxed 213 poses with the bonds half made, tried to climb from 33 of them to saddles, and drove the bonds from 20 other starts, and found 44 paths, repeats included. The choices were of these sorts: at the grafted Si, with the molecule's hydrogen going straight to the F; at the grafted Si, with the proton brought to an NH bonded to two Si; at the grafted Si, with the proton brought to an NH₂ bonded to one Si. A second learned potential made 170 further searches for saddles and relaxed 200 poses of the adsorbed gas. The path that is given began as the second potential's proposal. 10 of the lowest paths were then tried in DFT. The record gives one that runs downhill from the gas if there is one, and otherwise the lowest, preferring those without side reactions. Each saddle has a negative curvature in DFT, and was followed down on both sides. A lower path, or another reaction altogether, may exist. Any barrier between the gas and the path's start wasn't searched for in DFT.", "clusters": "A value “on a cluster” is the slab's in HSE06-D3(BJ), plus the named method's less HSE06-D3(BJ)'s on H10F3N3Si2, which is cut from each structure around the reacting atoms, with H on its 4 cut bonds. A gas is its own cluster. Those runs are PySCF's, all-electron and scalar-relativistic (X2C), with density fitting and no counterpoise correction. The functionals are in x2c-TZVPPall with added diffuse functions, and the VV10 and rVV10 terms are evaluated on densities that were converged without them. CCSD(T) is on restricted Hartree–Fock orbitals in x2c-TZVPPall, with a frozen core, and without the empty natural orbitals that MP2 and HSE06 hardly fill. MP2 adds those orbitals and the step to x2c-QZVPPall with diffuse functions, without extrapolating. Whatever the cluster leaves out, such as most of a molecule's binding by dispersion, stays the hybrid's. As a test of the cut, the change from r²SCAN+rVV10 to HSE06-D3(BJ) in the barrier differs by 0.01 eV between cluster and slab, or 1% of that value. In six other cases, ωB97M-V's values on a cluster lay a mean 0.07 eV (6%) from its values on the whole slab in our DFT code, mostly binding more, and 0.19 eV (25%) for one adsorption.", "zero_point_terms": "They are harmonic, from the vibrations of 14 atoms at and around the reacting bonds, with all the others held. Each is for r²SCAN+rVV10's own states, and needn't suit a method whose value is between others. DFT's are from central differences of 0.03 Å, which soften the turning of an X–H, so that a free H₂'s or HF's reads up to about 200i cm⁻¹. "}, "known_errors": ["This sort of step missed our check against measurements. Against 4 measured apparent activation energies, of silanes with silica's OH and of water with Al–CH₃, with zero-point terms added, r²SCAN+rVV10 was off by 0.27 eV on average (31% of their mean size), and too low in 2. On the same structures the error was 0.26 eV (30%) in HSE06-D3(BJ), 0.28 eV (33%) in rev-vdW-DF2, 0.48 eV (56%) in RPBE. Of 5 differences over 0.3 eV between those cases, r²SCAN+rVV10 had the right sign in 3, and was off by 0.45 eV (55%) on average. One reference was measured in supercritical CO₂, and one is our slope through two measured rates. No barrier of a metal precursor, or on a nitride, was checked. As a rough test of energies, one molecule's ligand exchanges in r²SCAN+rVV10 released this share of a whole cycle's measured heat, which includes the film's condensation: 72% for Al₂O₃. These checks, and any counts of repeated searches, are from calculations in our DFT code, another code. On our DFT code's structures for 81 cases, VASP's barriers and energies differed from that code's by a mean 0.016 eV in r²SCAN+rVV10 (1.4% of their mean size), by 0.009 eV or less in HSE06-D3(BJ) and RPBE (under 1%), and by 0.031 eV in rev-vdW-DF2 (3%). In the 38 quickest of 64 cases that were repeated whole, r²SCAN+rVV10's values differed by a median 0.013 eV (1%). But three of those searches ended with another path or site, and had values up to fourfold, or 1.5 eV, apart.", "In 97 random steps of this kind, searched with one potential, a second search with twice the tries found a path more than 0.1 eV lower, or one with no barrier, in 16, where barriers averaged 0.9 eV. Three slower ones hadn't ended, and neither search can find a mechanism that wasn't among its routes.", "In our DFT code, a finer k-mesh moved barriers and reaction energies by under 0.01 eV on average (under 1%), and by 0.17 eV at most.", "Energies are electronic ones, extrapolated to no smearing, with no zero-point, thermal or entropy terms and no spin–orbit coupling. They hold for this slab and coverage, and the slab's size wasn't varied for this case."], "reacting_bonds": {"site_and_mechanism": "at the grafted Si, with the proton brought to an NH₂ bonded to one Si", "bonds_to_form": ["Si159–N163"], "bonds_to_break": ["N163–H164", "Si159–F162"], "pairs_that_the_search_drew_together": ["H164–F162", "H164–N142"]}, "outcome": "Two saddles were found on the path. The path's largest rise is from the adsorbed complex to the products apart.", "values": [{"quantity": "barrier", "definition": "The energy of saddle 2 less that of the adsorbed complex. It's the path's largest rise from a minimum to a later saddle. The path itself starts 0.39 eV above the latter, and no barrier between those two was calculated.", "eV": {"r²SCAN+rVV10": 0.85, "CCSD(T) on a cluster": 1.0, "HSE06-D3(BJ)": 0.85, "rev-vdW-DF2": 0.76, "RPBE": 0.75, "ωB97M-V on a cluster": 0.9}, "agreement": "The slab's 3 methods with dispersion span 0.09 eV, or 11% of r²SCAN+rVV10's value.", "zero_point_term_to_add_eV": {"r²SCAN+rVV10": -0.14}}, {"quantity": "saddle's energy from the gas", "definition": "The energy of saddle 2 less that of the reactants apart. It's negative where the saddle lies below the gas's level.", "eV": {"r²SCAN+rVV10": 0.3, "CCSD(T) on a cluster": 0.53, "HSE06-D3(BJ)": 0.34, "rev-vdW-DF2": 0.27, "RPBE": 0.75, "ωB97M-V on a cluster": 0.39}, "agreement": "The slab's 3 methods with dispersion agree on the sign, and span 0.07 eV, or 23% of r²SCAN+rVV10's value. RPBE, without dispersion, has the same sign as r²SCAN+rVV10.", "zero_point_term_to_add_eV": {"r²SCAN+rVV10": 0.04}}, {"quantity": "reverse barrier", "definition": "The energy of saddle 2 less that of the path's end. It's the largest such rise on the way back from the path's end.", "eV": {"r²SCAN+rVV10": 0.25, "CCSD(T) on a cluster": 0.3, "HSE06-D3(BJ)": 0.32, "rev-vdW-DF2": 0.25, "RPBE": 0.36, "ωB97M-V on a cluster": 0.23}, "agreement": "The slab's 3 methods with dispersion span 0.07 eV, or 28% of r²SCAN+rVV10's value.", "zero_point_term_to_add_eV": {"r²SCAN+rVV10": 0.0}}, {"quantity": "largest rise", "definition": "Each method's own largest rise from one state to a later one, between the reactants and the products, among the states that it calculated. In r²SCAN+rVV10 it's from the adsorbed complex to the products apart.", "eV": {"r²SCAN+rVV10": 1.46, "CCSD(T) on a cluster": 1.34, "HSE06-D3(BJ)": 1.31, "rev-vdW-DF2": 1.32, "RPBE": 0.91, "ωB97M-V on a cluster": 1.36}, "agreement": "The slab's 3 methods with dispersion span 0.15 eV, or 10% of r²SCAN+rVV10's value.", "zero_point_term_to_add_eV": {"r²SCAN+rVV10": -0.21}}, {"quantity": "adsorption energy", "definition": "The energy of the adsorbed complex less that of the reactants apart. It's negative where the gas binds. In that state Si159–N163 formed already, though none of the step's bonds has parted. Only places near the reacting sites were searched.", "eV": {"r²SCAN+rVV10": -0.55, "CCSD(T) on a cluster": -0.47, "HSE06-D3(BJ)": -0.51, "rev-vdW-DF2": -0.49, "RPBE": 0.0, "ωB97M-V on a cluster": -0.51}, "agreement": "The slab's 3 methods with dispersion agree on the sign, and span 0.06 eV, or 11% of r²SCAN+rVV10's value.", "zero_point_term_to_add_eV": {"r²SCAN+rVV10": 0.17}}, {"quantity": "reaction energy", "definition": "The energy of the products apart less that of the reactants apart. It's negative where the step releases energy. The surface after was relaxed from this path's end, and may not be in its lowest form.", "eV": {"r²SCAN+rVV10": 0.91, "CCSD(T) on a cluster": 0.87, "HSE06-D3(BJ)": 0.8, "rev-vdW-DF2": 0.82, "RPBE": 0.91, "ωB97M-V on a cluster": 0.85}, "agreement": "The slab's 3 methods with dispersion agree on the sign, and span 0.11 eV, or 12% of r²SCAN+rVV10's value. RPBE, without dispersion, has the same sign as r²SCAN+rVV10.", "zero_point_term_to_add_eV": {"r²SCAN+rVV10": -0.04}}, {"quantity": "reaction energy before anything leaves", "definition": "The energy of the path's end less that of the reactants apart.", "eV": {"r²SCAN+rVV10": 0.05, "CCSD(T) on a cluster": 0.23, "HSE06-D3(BJ)": 0.03, "rev-vdW-DF2": 0.01, "RPBE": 0.39, "ωB97M-V on a cluster": 0.16}, "agreement": "The slab's 3 methods with dispersion agree on the sign, and span 0.04 eV. RPBE, without dispersion, has the same sign as r²SCAN+rVV10.", "zero_point_term_to_add_eV": {"r²SCAN+rVV10": 0.04}}, {"quantity": "desorption energy of what leaves", "definition": "The energy of the products apart less that of the path's end. It includes the surface's relaxation afterwards, and no barrier to it was searched for.", "eV": {"r²SCAN+rVV10": 0.86, "CCSD(T) on a cluster": 0.64, "HSE06-D3(BJ)": 0.77, "rev-vdW-DF2": 0.81, "RPBE": 0.52, "ωB97M-V on a cluster": 0.69}, "agreement": "The slab's 3 methods with dispersion agree on the sign, and span 0.09 eV, or 10% of r²SCAN+rVV10's value. RPBE, without dispersion, has the same sign as r²SCAN+rVV10.", "zero_point_term_to_add_eV": {"r²SCAN+rVV10": -0.08}}], "rate_constants": {"about": "log₁₀ of rates in s⁻¹ over one saddle at one site, by harmonic transition-state theory. Each takes its method's energies, and r²SCAN+rVV10's quantum vibrations of the atoms that the zero-point terms cover, with those under 50 cm⁻¹ raised to that. The spread is that of the methods with dispersion. It isn't the whole error, since tunnelling, other paths, anharmonic motion and the other atoms' entropy are left out. None is given where a barrier is too low for the theory, or from a molecule that the method binds by under 3kT. They haven't been checked against measurements, and aren't rates of growth or etching.", "tables": [{"of": "From the gas over saddle 2. It's for a free site and an ideal gas at 1 Torr, and holds while adsorbed molecules mostly desorb again. None is given where they would mostly fill the site. The products lie above this saddle, so the whole step can be far slower.", "rates": [{"celsius": 100, "log10_per_second": {"r²SCAN+rVV10": -2.7, "CCSD(T) on a cluster": -5.9, "HSE06-D3(BJ)": -3.3, "rev-vdW-DF2": -2.3, "RPBE": -8.8, "ωB97M-V on a cluster": -4.0}, "spread_in_decades": 3.6}, {"celsius": 200, "log10_per_second": {"r²SCAN+rVV10": -1.9, "CCSD(T) on a cluster": -4.4, "HSE06-D3(BJ)": -2.4, "rev-vdW-DF2": -1.6, "RPBE": -6.7, "ωB97M-V on a cluster": -2.9}, "spread_in_decades": 2.8}, {"celsius": 300, "log10_per_second": {"r²SCAN+rVV10": -1.3, "CCSD(T) on a cluster": -3.4, "HSE06-D3(BJ)": -1.7, "rev-vdW-DF2": -1.1, "RPBE": -5.3, "ωB97M-V on a cluster": -2.2}, "spread_in_decades": 2.3}, {"celsius": 400, "log10_per_second": {"r²SCAN+rVV10": -0.9, "CCSD(T) on a cluster": -2.7, "HSE06-D3(BJ)": -1.3, "rev-vdW-DF2": -0.7, "RPBE": -4.3, "ωB97M-V on a cluster": -1.6}, "spread_in_decades": 2.0}]}, {"of": "From the adsorbed complex over saddle 2. The molecule can desorb instead, so this doesn't rank gases by how readily they react. The products lie above this saddle, so the whole step can be far slower.", "rates": [{"celsius": 100, "log10_per_second": {"r²SCAN+rVV10": 3.1, "CCSD(T) on a cluster": 1.1, "HSE06-D3(BJ)": 3.1, "rev-vdW-DF2": 4.3, "RPBE": null, "ωB97M-V on a cluster": 2.4}, "spread_in_decades": 3.2}, {"celsius": 200, "log10_per_second": {"r²SCAN+rVV10": 5.2, "CCSD(T) on a cluster": 3.6, "HSE06-D3(BJ)": 5.1, "rev-vdW-DF2": 6.1, "RPBE": null, "ωB97M-V on a cluster": 4.6}, "spread_in_decades": 2.5}, {"celsius": 300, "log10_per_second": {"r²SCAN+rVV10": 6.5, "CCSD(T) on a cluster": 5.2, "HSE06-D3(BJ)": 6.5, "rev-vdW-DF2": 7.3, "RPBE": null, "ωB97M-V on a cluster": 6.1}, "spread_in_decades": 2.1}, {"celsius": 400, "log10_per_second": {"r²SCAN+rVV10": 7.5, "CCSD(T) on a cluster": 6.3, "HSE06-D3(BJ)": 7.5, "rev-vdW-DF2": 8.1, "RPBE": null, "ωB97M-V on a cluster": 7.1}, "spread_in_decades": 1.8}]}, {"of": "Backwards from the path's end over saddle 2. The molecule can desorb instead, so this doesn't rank gases by how readily they react.", "rates": [{"celsius": 100, "log10_per_second": {"r²SCAN+rVV10": 8.8, "CCSD(T) on a cluster": 8.1, "HSE06-D3(BJ)": 7.9, "rev-vdW-DF2": 8.7, "RPBE": 7.3, "ωB97M-V on a cluster": 9.0}, "spread_in_decades": 1.1}, {"celsius": 200, "log10_per_second": {"r²SCAN+rVV10": 9.5, "CCSD(T) on a cluster": 9.0, "HSE06-D3(BJ)": 8.8, "rev-vdW-DF2": 9.4, "RPBE": 8.3, "ωB97M-V on a cluster": 9.7}, "spread_in_decades": 0.9}, {"celsius": 300, "log10_per_second": {"r²SCAN+rVV10": 10.0, "CCSD(T) on a cluster": 9.5, "HSE06-D3(BJ)": 9.4, "rev-vdW-DF2": 9.9, "RPBE": 9.0, "ωB97M-V on a cluster": 10.1}, "spread_in_decades": 0.7}, {"celsius": 400, "log10_per_second": {"r²SCAN+rVV10": 10.3, "CCSD(T) on a cluster": 9.9, "HSE06-D3(BJ)": 9.8, "rev-vdW-DF2": 10.2, "RPBE": 9.4, "ωB97M-V on a cluster": 10.4}, "spread_in_decades": 0.6}]}]}, "notes": ["Where two minima follow each other on the path, the saddle between them wasn't located. They can differ in conformation or in bonding.", "A separate search over sites and conformers found no product of this equation alone that lies more than 0.05 eV below this path's.", "HSE06-D3(BJ)'s exact exchange is on VASP's coarser grid (PRECFOCK = Fast). "], "states": {"about": "All of these are r²SCAN+rVV10's, unless a key names another method. An atom's number is its place in the cell, and a bonded neighbour is any atom within about 1.3 times the sum of the covalent radii, which at a saddle can be a mere contact. Energies count from the surface before the step, with any arriving gas far away. An imaginary wavenumber is from DFT's curvature along a direction that the optimiser's model gave, so its size is roughly a lower limit. Stiff vibrations are the harmonic ones above 1300 cm⁻¹, of the atoms around the reacting bonds alone. A slab's gap and edges are those of the whole thin slab at its k-points, surface states and underside included, so they aren't the material's own. Where a molecule has no bound empty level, its LUMO is a state of its box. The dipole is the whole cell's, and is positive where its positive end is on top. Bader's charges are from VASP's smooth valence density, in basins that critic2 found, and in tests lay up to 0.23 e from those of our DFT code (about 6% of Si's, and 10% of H's). ", "in_order": [{"state": "the surface before the step", "is": "a minimum", "lengths_Å": {"Si159–F162": 1.59}, "stiff_vibrations_per_cm": [1538, 3249, 3507, 3601], "bonded_neighbours_Å": {"N142": "H148 1.01, H146 1.01, Si89 1.72", "Si159": "F161 1.58, F160 1.58, F162 1.59, N134 1.66", "F162": "Si159 1.59"}, "bader_charges_e": {"N142": -1.66, "Si159": 3.24, "F162": -0.85}, "gap_eV": {"r²SCAN+rVV10": 4.0, "HSE06-D3(BJ)": 4.5}, "band_edges_from_the_vacuum_eV": {"r²SCAN+rVV10": {"highest_filled": -4.83, "lowest_empty": -0.83}, "HSE06-D3(BJ)": {"highest_filled": -5.44, "lowest_empty": -0.94}}, "dipole_e_Å": 0.27}, {"state": "the arriving gas", "is": "a molecule of NH₃", "lengths_Å": {"N163–H164": 1.01}, "stiff_vibrations_per_cm": [1663, 1665, 3449, 3570, 3574], "bonded_neighbours_Å": {"N163": "H165 1.01, H164 1.01, H166 1.01", "H164": "N163 1.01"}, "bader_charges_e": {"N163": -1.23, "H164": 0.41}, "homo_lumo_gap_eV": {"r²SCAN+rVV10": 6.21, "HSE06-D3(BJ)": 6.75}}, {"state": "the adsorbed complex", "is": "a minimum off the path, the lowest that was found with the gas whole, which may lie at another site", "energy_eV": -0.55, "lengths_Å": {"N163–H164": 1.03, "N163–Si159": 2.06, "H166–Si159": 2.57}, "bonded_neighbours_Å": {"Si159": "F162 1.61, F160 1.62, F161 1.65, N134 1.70, N163 2.06", "N163": "H166 1.02, H165 1.02, H164 1.03, Si159 2.06", "H164": "N163 1.03", "H166": "N163 1.02"}, "bader_charges_e": {"Si159": 3.24, "N163": -1.4, "H164": 0.49, "H166": 0.46, "sum over the atoms from the gas": 0.03}, "gap_eV": {"r²SCAN+rVV10": 3.93, "HSE06-D3(BJ)": 4.46}, "dipole_e_Å": 0.22}, {"state": "the path's start", "is": "a minimum", "energy_eV": -0.17, "lengths_Å": {"Si159–N163": 1.91, "N163–H164": 1.05, "Si159–F162": 1.68, "H164–F162": 3.29, "H164–N142": 1.89}}, {"state": "saddle 1", "is": "a saddle", "energy_eV": 0.05, "lengths_Å": {"Si159–N163": 1.83, "N163–H164": 1.38, "Si159–F162": 1.69, "H164–F162": 3.3, "H164–N142": 1.25}, "angles_deg": {"H164–N163–Si159": 117, "F162–Si159–N163": 87}, "imaginary_wavenumber_per_cm": 692, "bonded_neighbours_Å": {"N142": "H146 1.02, H148 1.02, H164 1.25, Si89 1.80", "Si159": "F161 1.61, F162 1.69, F160 1.70, N134 1.73, N163 1.83", "F162": "Si159 1.69", "N163": "H166 1.02, H165 1.02, Si159 1.83", "H164": "N142 1.25"}, "bader_charges_e": {"N142": -1.58, "Si159": 3.23, "F162": -0.88, "N163": -1.49, "H164": 0.52}, "gap_eV": {"r²SCAN+rVV10": 4.04, "HSE06-D3(BJ)": 4.59}, "dipole_e_Å": 0.03}, {"state": "intermediate 1", "is": "a minimum", "energy_eV": 0.03, "lengths_Å": {"Si159–N163": 1.79, "N163–H164": 1.66, "Si159–F162": 1.7, "H164–F162": 3.53, "H164–N142": 1.1}}, {"state": "intermediate 2", "is": "a minimum", "energy_eV": 0.05, "lengths_Å": {"Si159–N163": 1.74, "N163–H164": 3.38, "Si159–F162": 1.78, "H164–F162": 1.64, "H164–N142": 1.04}}, {"state": "saddle 2", "is": "a saddle", "energy_eV": 0.3, "lengths_Å": {"Si159–N163": 1.71, "N163–H164": 3.03, "Si159–F162": 2.3, "H164–F162": 1.23, "H164–N142": 1.21}, "angles_deg": {"H164–N163–Si159": 80, "F162–Si159–N163": 78}, "imaginary_wavenumber_per_cm": 203, "bonded_neighbours_Å": {"N142": "H146 1.02, H148 1.02, H164 1.21, Si89 1.79", "Si159": "F161 1.59, F160 1.64, N134 1.70, N163 1.71", "F162": "H164 1.23", "N163": "H166 1.01, H165 1.01, Si159 1.71", "H164": "N142 1.21, F162 1.23"}, "bader_charges_e": {"N142": -1.6, "Si159": 3.19, "F162": -0.81, "N163": -1.64, "H164": 0.62}, "gap_eV": {"r²SCAN+rVV10": 4.08, "HSE06-D3(BJ)": 4.64}, "dipole_e_Å": 0.05}, {"state": "the path's end", "is": "a minimum", "energy_eV": 0.05, "lengths_Å": {"Si159–N163": 1.68, "N163–H164": 2.95, "Si159–F162": 3.84, "H164–F162": 1.07, "H164–N142": 1.37}, "bonded_neighbours_Å": {"N142": "H146 1.01, H148 1.03, Si89 1.77", "Si159": "F161 1.60, F160 1.61, N134 1.68, N163 1.68", "F162": "H164 1.07", "N163": "H165 1.01, H166 1.02, Si159 1.68", "H164": "F162 1.07"}, "bader_charges_e": {"N142": -1.62, "Si159": 3.19, "F162": -0.8, "N163": -1.73, "H164": 0.66}, "gap_eV": {"r²SCAN+rVV10": 4.11, "HSE06-D3(BJ)": 4.66}, "dipole_e_Å": 0.08}, {"state": "the surface after the step", "is": "a minimum", "lengths_Å": {"Si159–N163": 1.68}, "stiff_vibrations_per_cm": [1579, 1588, 3266, 3387, 3474, 3564, 3613], "bonded_neighbours_Å": {"N142": "H146 1.01, H148 1.02, Si89 1.73", "Si159": "F161 1.60, F160 1.60, N134 1.68, N163 1.68", "N163": "H165 1.01, H166 1.02, Si159 1.68"}, "bader_charges_e": {"N142": -1.64, "Si159": 3.19, "N163": -1.72}, "gap_eV": {"r²SCAN+rVV10": 3.95, "HSE06-D3(BJ)": 4.47}, "band_edges_from_the_vacuum_eV": {"r²SCAN+rVV10": {"highest_filled": -4.78, "lowest_empty": -0.83}, "HSE06-D3(BJ)": {"highest_filled": -5.39, "lowest_empty": -0.92}}, "dipole_e_Å": 0.31}, {"state": "the leaving gas", "is": "a molecule of HF", "lengths_Å": {"H164–F162": 0.92}, "stiff_vibrations_per_cm": [4047], "bonded_neighbours_Å": {"F162": "H164 0.92", "H164": "F162 0.92"}, "bader_charges_e": {"F162": -0.75, "H164": 0.75}, "homo_lumo_gap_eV": {"r²SCAN+rVV10": 9.72, "HSE06-D3(BJ)": 10.72}}]}, "structures": {"about": "Positions in Å of the reacting groups and the atoms that hold them, with the vacuum along +z. The slab is periodic in its plane, so two bonded atoms may be printed a cell apart. The minima and saddles are r²SCAN+rVV10's.", "the path's start": "Si89 10.45 0.20 13.01; N134 8.56 -2.46 14.43; N142 10.99 0.86 14.54; H146 10.36 1.50 14.99; H148 11.91 1.30 14.47; Si159 8.92 -2.15 16.06; F160 8.43 -0.54 16.07; F161 7.92 -2.46 17.29; F162 9.69 -3.61 16.31; N163 10.64 -1.38 16.40; H164 10.83 -0.58 15.74; H165 10.67 -0.99 17.34; H166 11.37 -2.09 16.32", "saddle 1": "Si89 10.42 0.20 12.95; N134 8.65 -2.42 14.43; N142 10.98 0.95 14.48; H146 10.52 1.83 14.66; H148 11.98 1.15 14.41; Si159 9.07 -1.95 16.05; F160 7.91 -0.70 16.08; F161 8.35 -2.70 17.28; F162 10.36 -3.05 16.08; N163 10.29 -0.65 16.44; H164 10.68 0.16 15.41; H165 9.88 0.02 17.09; H166 11.12 -1.05 16.88", "saddle 2": "Si89 10.43 0.20 12.94; N134 8.64 -2.45 14.41; N142 11.01 0.91 14.49; H146 10.49 1.73 14.79; H148 11.99 1.18 14.41; Si159 8.54 -2.12 16.08; F160 7.11 -2.81 16.46; F161 9.50 -3.10 16.89; F162 10.57 -1.05 15.85; N163 8.19 -0.56 16.67; H164 10.81 -0.01 15.24; H165 7.44 -0.53 17.35; H166 8.98 0.00 16.97", "the path's end": "Si89 10.45 0.21 12.99; N134 8.55 -2.48 14.43; N142 11.04 0.98 14.47; H146 10.36 1.56 14.95; H148 11.88 1.54 14.27; Si159 8.18 -2.19 16.05; F160 6.62 -1.93 16.30; F161 8.43 -3.57 16.81; F162 11.73 -0.73 16.07; N163 8.95 -0.84 16.70; H164 11.44 0.03 15.37; H165 8.65 -0.52 17.61; H166 9.97 -0.80 16.62"}, "run_times": ["search for the lowest product with the learned potential PET-MAD and D3(BJ), 2 runs (164 to 166 atoms): 638 to 878 s each on 16 vCPUs (AMD EPYC).", "first guesses at the step's saddles with the learned potential PET-MAD and D3(BJ), 2 runs (164 to 166 atoms): 742 to 971 s each on 16 vCPUs (AMD EPYC).", "relaxations with a learned potential, and not DFT, 3 runs (162 to 166 atoms): 38 to 45 s each on one shared H100.", "checks of the proposed structures with the learned potential PET-MAD and D3(BJ), 3 runs (164 to 166 atoms): 40 to 401 s each on 8 vCPUs (AMD EPYC, Intel Xeon).", "search for the step's paths with the learned potential PET-MAD and D3(BJ) (166 atoms): 9,541 s on 16 vCPUs (AMD EPYC).", "searches for saddles and their ends with a learned potential, and not DFT, 3 runs (166 atoms): 27 to 286 s each on one shared H100.", "single points of a molecule or a capped cluster in HSE06-D3(BJ), ωB97M-V, r²SCAN+rVV10, in a triple-zeta basis, in PySCF, 8 runs (2 to 18 atoms): 7 to 144 s each on 8 vCPUs (AMD EPYC, Intel Xeon).", "CCSD(T) of a molecule or a capped cluster in a triple-zeta basis, with MP2 in a quadruple-zeta one, in PySCF, 6 runs (14 to 18 atoms): 207 to 582 s each on 16 vCPUs (AMD EPYC, Intel Xeon).", "CCSD(T) of a molecule or a capped cluster in a triple-zeta basis, with MP2 in a quadruple-zeta one, in PySCF, 2 runs (2 to 4 atoms): 7 to 8 s each on 8 vCPUs (AMD EPYC, Intel Xeon)."]}